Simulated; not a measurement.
{"property": "charge levels of a point defect", "host": "monoclinic HfO₂", "formula": "HfO2", "space_group": "P2_1/c", "defect": "S on a site of O", "symbol": "S_O", "method": "The defects' values and the gaps are calculated by DFT, and not measured. The main ones are the hybrid HSE06's, with PBE0's and r²SCAN's beside them where those were obtained. The program is the DFT code, a plane-wave PAW code, at 420 eV, with one mean-value k-point in each supercell. In every functional the cell is held at r²SCAN's lattice, and the host's sites and the distances between them are r²SCAN's. At each charge r²SCAN relaxed many starts in the small cell (sites, bonds made or broken, spins and random moves), and the best of those in the main cell. HSE06 then relaxed the best few at the charges that might be stable, with further starts where a carrier might settle on one atom. PBE0, whose gap is wider, relaxed HSE06's lowest states again. Charged cells have Kumagai and Oba's correction (Phys. Rev. B 89, 195205), by our own code, with the static permittivity. Band edges are the perfect crystal's in the same functional, a hybrid's from a coarse mesh plus r²SCAN's change to a fine one, and they aren't shifted to the measured gap. As a check of the size, r²SCAN's lowest structures were relaxed again in the large cell. There is no spin–orbit coupling, dispersion term or vibrational energy. Each run's spin is collinear and fixed. Open shells with no net spin were tried only on dangling bonds in a covalent crystal, or where some moments had turned over by themselves. Holes on separate anions were mostly tried only with parallel spins, so their net spin is undecided.", "known_error": "Against 60 measured levels of pairs, most of them in Si and none a deep one in an oxide, this method's HSE06 missed by 0.09 eV on average and by at most 0.42, so close levels or spins may be in the wrong order, and 14 of the 60 came out metastable or at or beyond a band's edge. Against 18 measured binding energies HSE06 missed by 0.21 eV on average and by at most 0.74, nearly always binding too strongly. Other functionals' values weren't checked against measurements. Levels in wide-gap oxides and nitrides are probably less sure, since they move with the share of exact exchange. The large cell moved about 95% of r²SCAN's levels and bindings by 0.09 eV or less, though it tends to move a layered host's further. Searching 61 defects again, with three times the random moves, found a lower state in HSE06 for 5 of them, by 0.2 to 0.5 eV, and at 7 of 183 stable charges.", "definitions": "Each charge has the lowest sites, shape and spin that were found for it, so a level may join states on unlike sites. Levels are thermodynamic. Stable charges, structures and unlabelled values are HSE06's. A level at or just beyond an edge is of a localised state, and may lie inside the real gap, above all where HSE06's is too narrow. Another functional's values are for the same charges, from its own valence band, and may lie outside its own gap. They're left out where no such state was obtained in it, or its lowest isn't counted. A state isn't counted if a carrier has over 30% of its weight spread on the far half of the atoms, so shallow, hydrogen-like levels are missing, and such a donor or acceptor shows as charged across the gap. Nor is one in which the host breaks down at an extreme charge, by joining its anions with more holes than the parts bring or by further atoms leaving their sites, though most that have a milder charge's shape do count, as do most pairs with v_O at +2. Such states weren't searched in full. A state's energy is its cell's less the perfect cell's, with its electrons exchanged at the valence band's top and no reservoir for its atoms. Its nearest atoms are in Å from its middle. An atom's moment is the spin in its share of the cell, which can be a neighbour's dangling bond's. A small v is a vacancy.", "notes_with_values_in_HSE06_unless_they_name_another_method": ["Some of these results are doubtful; see the notes after them."], "band_gap_eV": {"HSE06": 5.69, "PBE0": 6.45, "r2SCAN": 4.59}, "stable_charges_in_HSE06": [8, 6, 4, 2, 0, -1], "charge_transition_levels": [{"transition": "(+8/+6)", "above_valence_band_eV": {"HSE06": 0.42, "PBE0": 0.8, "r2SCAN": -0.34, "r2SCAN_in_the_large_cell": -0.28}, "below_conduction_band_in_HSE06_eV": 5.27}, {"transition": "(+6/+4)", "above_valence_band_eV": {"HSE06": 1.02, "PBE0": 1.39, "r2SCAN": 0.22, "r2SCAN_in_the_large_cell": 0.23}, "below_conduction_band_in_HSE06_eV": 4.67}, {"transition": "(+4/+2)", "above_valence_band_eV": {"HSE06": 1.46, "PBE0": 1.84, "r2SCAN": 0.67, "r2SCAN_in_the_large_cell": 0.69}, "below_conduction_band_in_HSE06_eV": 4.22}, {"transition": "(+2/0)", "above_valence_band_eV": {"HSE06": 2.02, "PBE0": 2.41, "r2SCAN": 1.23, "r2SCAN_in_the_large_cell": 1.24}, "below_conduction_band_in_HSE06_eV": 3.66}, {"transition": "(0/-1)", "above_valence_band_eV": {"HSE06": 5.57, "PBE0": 5.98, "r2SCAN": 4.71}, "below_conduction_band_in_HSE06_eV": 0.12}], "levels_of_metastable_charges_between": [{"transition": "(+8/+7)", "above_valence_band_eV": {"HSE06": 1.33, "r2SCAN": 0.43}, "below_conduction_band_in_HSE06_eV": 4.35}, {"transition": "(+6/+5)", "above_valence_band_eV": {"HSE06": 1.72, "r2SCAN": 0.73}, "below_conduction_band_in_HSE06_eV": 3.97}, {"transition": "(+5/+4)", "above_valence_band_eV": {"HSE06": 0.32, "r2SCAN": -0.29}, "below_conduction_band_in_HSE06_eV": 5.37}, {"transition": "(+4/+3)", "above_valence_band_eV": {"HSE06": 2.04, "PBE0": 2.42, "r2SCAN": 1.09, "r2SCAN_in_the_large_cell": 1.15}, "below_conduction_band_in_HSE06_eV": 3.64}, {"transition": "(+3/+2)", "above_valence_band_eV": {"HSE06": 0.88, "PBE0": 1.25, "r2SCAN": 0.25, "r2SCAN_in_the_large_cell": 0.24}, "below_conduction_band_in_HSE06_eV": 4.8}, {"transition": "(+2/+1)", "above_valence_band_eV": {"HSE06": 2.51, "PBE0": 2.9, "r2SCAN": 1.58, "r2SCAN_in_the_large_cell": 1.61}, "below_conduction_band_in_HSE06_eV": 3.18}, {"transition": "(+1/0)", "above_valence_band_eV": {"HSE06": 1.54, "PBE0": 1.92, "r2SCAN": 0.88, "r2SCAN_in_the_large_cell": 0.87}, "below_conduction_band_in_HSE06_eV": 4.15}], "states": [{"method": "HSE06", "charge": 8, "stable_for_fermi_levels_eV": [0.0, 0.42], "net_spin_μB": 0, "structure": "One S lies between the sites, with 4 O at 1.46 to 1.48 Å and 4 Hf at 2.80 to 3.11 Å. A 3-fold site of O is empty, 2.48 Å from the S. Of the host's other atoms, these have drawn apart: Hf–O from 2.14 to 2.79 Å, Hf–O from 2.14 to 2.85 Å, Hf–O from 2.04 to 2.79 Å and Hf–O from 2.16 to 2.95 Å.", "energy_eV": {"HSE06": -342.555}, "of_which_Kumagai_Oba_correction_eV": 6.462, "nearest_atoms": ["S -0.04 -1.12 0.53", "O -0.25 0.01 1.43", "O -0.49 -0.81 -0.82", "O -0.83 -2.21 1.10", "O 1.36 -1.59 0.37", "O 2.06 0.77 0.14", "Hf -1.89 2.25 -0.86", "Hf 0.92 2.03 1.39", "O -0.90 2.63 0.98", "Hf 1.59 -0.29 -1.59", "O 0.42 0.38 -2.98", "O -0.46 3.51 -1.56", "O 1.39 -2.04 2.83", "Hf -2.52 -0.80 1.94", "Hf 0.93 -3.65 1.51", "O -2.29 0.73 -2.21", "O 0.05 -3.89 -0.51", "O 1.86 3.37 0.19"]}, {"method": "HSE06", "charge": 7, "stable_for_fermi_levels_eV": null, "net_spin_μB": 1, "structure": "One O lies between the sites, with 1 S at 1.50 Å, 1 Hf at 2.15 Å and 5 O at 2.37 to 2.72 Å. One S lies between the sites, with 4 O at 1.50 to 1.85 Å and 5 Hf at 2.78 to 3.05 Å. A 3-fold site of O is empty, 1.38 Å from the O and 2.37 Å from the S. A 3-fold site of O is empty, 1.63 Å from the O and 2.51 Å from the S. The two empty sites are 2.83 Å apart. Those two atoms are 1.50 Å apart. Its largest moments, in μB, are 0.35 on S, 0.28 on O and 0.18 on O.", "energy_eV": {"HSE06": -341.223}, "of_which_Kumagai_Oba_correction_eV": 4.91}, {"method": "HSE06", "charge": 6, "stable_for_fermi_levels_eV": [0.42, 1.02], "net_spin_μB": 0, "structure": "One O lies between the sites, with 1 S at 1.53 Å, 2 Hf at 2.18 to 2.76 Å and 5 O at 2.40 to 2.78 Å. One S lies between the sites, with 3 O at 1.53 to 1.54 Å and 5 Hf at 2.82 to 3.05 Å. A 3-fold site of O is empty, 1.12 Å from the O and 2.29 Å from the S. A 3-fold site of O is empty, 1.91 Å from the O and 2.70 Å from the S. The two empty sites are 2.83 Å apart. Those two atoms are 1.53 Å apart.", "energy_eV": {"HSE06": -341.723}, "of_which_Kumagai_Oba_correction_eV": 3.74, "nearest_atoms": ["O -0.09 0.27 -0.01", "S 0.28 -0.38 1.33", "O -0.45 0.52 2.35", "O -0.59 -1.66 1.32", "O -2.31 -1.66 -1.92", "Hf 1.78 -0.15 -1.06", "Hf -1.69 2.46 -0.46", "Hf -1.13 -0.49 -3.18", "Hf -1.68 -2.98 -0.40", "Hf 1.08 2.28 1.80", "O 2.05 -1.67 0.42", "O -0.73 2.96 1.34", "O 2.42 1.00 0.65", "O 0.59 0.50 -2.54", "O 1.53 -1.74 3.13", "O -0.31 3.76 -1.18", "O 0.16 -3.68 -0.14", "O 0.09 -2.01 -3.70", "O -2.68 0.86 0.79", "Hf -2.37 -0.59 2.31", "O -2.15 0.98 -1.85", "O 1.90 0.97 3.34", "O 2.01 3.59 0.56", "Hf 3.14 -0.58 2.16"], "next_state_found": {"method": "HSE06", "higher_by_eV": {"HSE06": 0.22}, "net_spin_μB": 0, "structure": "One S lies between the sites, with 3 O at 1.50 to 1.54 Å and 4 Hf at 2.59 to 2.89 Å. A 3-fold site of O is empty, 1.33 Å from the S. Of the host's other atoms, these have drawn apart: Hf–O from 2.14 to 2.87 Å and Hf–O from 2.14 to 2.81 Å."}}, {"method": "HSE06", "charge": 5, "stable_for_fermi_levels_eV": null, "net_spin_μB": 1, "structure": "One S lies between the sites, with 3 O at 1.58 to 1.78 Å and 4 Hf at 2.52 to 3.14 Å. A 3-fold site of O is empty, 1.94 Å from the S. Its largest moments, in μB, are 0.48 on S, 0.14 on O and 0.12 on O.", "energy_eV": {"HSE06": -340.007}, "of_which_Kumagai_Oba_correction_eV": 2.645}, {"method": "HSE06", "charge": 4, "stable_for_fermi_levels_eV": [1.02, 1.46], "net_spin_μB": 0, "structure": "One S lies between the sites, with 2 O at 1.60 to 1.65 Å and 3 Hf at 2.51 to 2.93 Å. A 3-fold site of O is empty, 1.97 Å from the S.", "energy_eV": {"HSE06": -339.689}, "of_which_Kumagai_Oba_correction_eV": 1.782, "nearest_atoms": ["S 0.28 0.90 -0.27", "O 0.42 2.21 -1.19", "O 0.20 1.74 1.15", "O 0.18 -0.06 -2.25", "Hf -1.09 -1.66 -1.74", "Hf 1.68 -2.09 0.56", "O -2.43 -0.49 -0.57", "Hf -1.81 0.70 1.10", "O 0.67 -2.53 -1.21", "O -0.65 -0.19 2.56", "Hf 2.06 0.93 -2.16", "O 0.25 -3.33 1.29", "O -2.21 2.13 -0.39", "O 2.66 -0.53 -0.71", "O 2.07 -0.50 1.87", "O 2.92 2.09 -0.49", "O -2.08 -3.09 -0.46", "Hf 1.55 3.40 0.58"], "next_state_found": {"method": "HSE06", "higher_by_eV": {"HSE06": 0.06}, "net_spin_μB": 0, "structure": "One S lies between the sites, with 2 O at 1.62 to 1.64 Å and 5 Hf at 2.50 to 3.15 Å. A 3-fold site of O is empty, 1.87 Å from the S."}}, {"method": "HSE06", "charge": 3, "stable_for_fermi_levels_eV": null, "net_spin_μB": 1, "structure": "One S lies between the sites, with 2 O at 1.69 to 1.98 Å and 3 Hf at 2.48 to 2.84 Å. A 3-fold site of O is empty, 1.54 Å from the S. Its largest moments, in μB, are 0.49 on S, 0.15 on O and 0.14 on O.", "energy_eV": {"HSE06": -337.647}, "of_which_Kumagai_Oba_correction_eV": 1.041}, {"method": "HSE06", "charge": 2, "stable_for_fermi_levels_eV": [1.46, 2.02], "net_spin_μB": 0, "structure": "One S lies between the sites, with 1 O at 1.69 Å and 3 Hf at 2.48 to 2.60 Å. A 3-fold site of O is empty, 1.34 Å from the S.", "energy_eV": {"HSE06": -336.765}, "of_which_Kumagai_Oba_correction_eV": 0.512, "nearest_atoms": ["S -0.10 -0.19 0.64", "O -0.21 0.98 1.85", "Hf -0.69 -0.52 -2.63", "Hf -1.23 1.94 0.06", "Hf 2.09 -0.96 -0.33", "O -2.04 0.71 -1.54", "O 1.08 -1.43 -2.13", "O 0.78 -2.53 0.27", "Hf -1.59 -0.56 2.73", "O 0.50 1.05 -3.16", "O -2.67 0.64 1.10", "O 0.65 2.73 0.30", "O 0.19 -1.59 2.99", "O 2.56 0.59 1.05", "O -1.66 -1.95 -1.30", "O -2.24 -2.00 1.30", "O 2.91 0.63 -1.55"], "next_state_found": {"method": "HSE06", "higher_by_eV": {"HSE06": 0.07}, "net_spin_μB": 0, "structure": "One S lies between the sites, with 1 O at 1.69 Å and 4 Hf at 2.43 to 2.99 Å. A 3-fold site of O is empty, 1.42 Å from the S."}}, {"method": "HSE06", "charge": 1, "stable_for_fermi_levels_eV": null, "net_spin_μB": 1, "structure": "One S lies between the sites, with 8 O at 2.35 to 3.00 Å and 4 Hf at 2.43 to 2.89 Å. A 3-fold site of O is empty, 1.01 Å from the S. Its largest moments, in μB, are 0.54 on S and 0.27 on O.", "energy_eV": {"HSE06": -334.254}, "of_which_Kumagai_Oba_correction_eV": 0.161}, {"method": "HSE06", "charge": 0, "stable_for_fermi_levels_eV": [2.02, 5.57], "net_spin_μB": 0, "structure": "One S lies 0.71 Å from a 3-fold site of O, with 4 Hf at 2.37 to 3.04 Å and 8 O at 2.68 to 3.01 Å.", "energy_eV": {"HSE06": -332.717}, "of_which_Kumagai_Oba_correction_eV": 0, "nearest_atoms": ["S 0.00 0.00 0.00", "Hf -1.06 2.11 0.26", "Hf 2.22 -0.81 -0.25", "Hf -0.48 -0.33 -2.47", "O 1.01 -2.45 0.36", "O -2.05 0.89 -1.48", "O -0.33 1.49 2.29", "O -1.60 -1.90 -1.30", "O 1.30 -1.33 -2.16", "O -2.57 0.83 1.18", "O -2.00 -1.75 1.36"], "next_state_found": {"method": "HSE06", "higher_by_eV": {"HSE06": 0.3}, "net_spin_μB": 0, "structure": "One S lies on a 4-fold site of O, with 4 Hf at 2.35 to 2.47 Å and 8 O at 2.69 to 2.94 Å."}}, {"method": "HSE06", "charge": -1, "stable_for_fermi_levels_eV": [5.57, 5.69], "net_spin_μB": 1, "structure": "One S lies 0.67 Å from a 3-fold site of O, with 3 Hf at 2.36 to 2.52 Å and 8 O at 2.66 to 3.05 Å. Its largest moments, in μB, are 0.32 on Hf.", "energy_eV": {"HSE06": -327.149}, "of_which_Kumagai_Oba_correction_eV": 0.004, "nearest_atoms": ["S 0.00 0.00 0.00", "Hf -1.11 2.07 0.27", "Hf 2.19 -0.92 -0.27", "Hf -0.52 -0.35 -2.44", "O 0.88 -2.47 0.43", "O -2.10 0.86 -1.47", "O -0.39 1.47 2.30", "O -1.65 -1.92 -1.27", "O 1.26 -1.39 -2.15", "O -2.62 0.80 1.19", "O 2.65 0.72 1.18"], "next_state_found": {"method": "HSE06", "higher_by_eV": {"HSE06": 0.23}, "net_spin_μB": 1, "structure": "One S lies on a 4-fold site of O, with 4 Hf at 2.38 to 2.47 Å and 8 O at 2.68 to 2.97 Å. Its largest moments, in μB, are 0.27 on Hf and 0.21 on Hf."}}, {"method": "HSE06", "charge": -2, "stable_for_fermi_levels_eV": null, "net_spin_μB": 0, "structure": "One S lies 0.63 Å from a 3-fold site of O, with 3 Hf at 2.36 to 2.52 Å and 7 O at 2.64 to 3.02 Å.", "energy_eV": {"HSE06": -321.383}, "of_which_Kumagai_Oba_correction_eV": 0.179}, {"method": "HSE06", "charge": -3, "stable_for_fermi_levels_eV": null, "net_spin_μB": 1, "structure": "One S lies 0.61 Å from a 3-fold site of O, with 3 Hf at 2.37 to 2.51 Å and 7 O at 2.66 to 3.04 Å. Its largest moments, in μB, are 0.23 on Hf and 0.23 on Hf.", "energy_eV": {"HSE06": -315.479}, "of_which_Kumagai_Oba_correction_eV": 0.447}, {"method": "HSE06", "charge": -4, "stable_for_fermi_levels_eV": null, "net_spin_μB": 0, "structure": "One S lies 0.59 Å from a 3-fold site of O, with 4 Hf at 2.39 to 3.13 Å and 8 O at 2.67 to 3.08 Å.", "energy_eV": {"HSE06": -309.453}, "of_which_Kumagai_Oba_correction_eV": 0.909}, {"method": "HSE06", "charge": -5, "stable_for_fermi_levels_eV": null, "net_spin_μB": 1, "structure": "One S lies 0.86 Å from a 3-fold site of O, with 4 Hf at 2.37 to 2.92 Å and 8 O at 2.65 to 2.95 Å. Of the host's other atoms, these have drawn together: Hf–Hf from 3.56 to 2.97 Å. Its largest moments, in μB, are 0.31 on Hf and 0.18 on Hf.", "energy_eV": {"HSE06": -302.763}, "of_which_Kumagai_Oba_correction_eV": 1.714}, {"method": "HSE06", "charge": -6, "stable_for_fermi_levels_eV": null, "net_spin_μB": 0, "structure": "One S lies 0.63 Å from a 3-fold site of O, with 4 Hf at 2.41 to 3.13 Å and 8 O at 2.66 to 3.07 Å. Of the host's other atoms, these have drawn together: Hf–Hf from 3.56 to 2.93 Å.", "energy_eV": {"HSE06": -296.671}, "of_which_Kumagai_Oba_correction_eV": 2.371}], "search": {"charges_tried": [-6, -5, -4, -3, -2, -1, 0, 1, 2, 3, 4, 5, 6, 7, 8], "r2SCAN_relaxations_in_the_small_cell": 1094, "r2SCAN_relaxations_in_the_main_cell": 102, "HSE06_relaxations": 46}, "host_crystal": {"lattice": "relaxed in r²SCAN", "primitive_cell_Å": ["5.1140 0.0000 -0.0063", "0.0000 5.1815 0.0000", "-0.8642 0.0000 5.2243"], "atoms_Å": ["Hf 0.8923 0.2168 1.5230", "Hf 3.3574 4.9648 3.6950", "Hf 3.7896 2.8075 1.0828", "Hf 0.4602 2.3740 4.1351", "O -0.1845 3.8465 2.7241", "O 4.4343 1.3350 2.4938", "O 4.0022 1.2557 5.1060", "O 0.2476 3.9258 0.1120", "O 1.6318 0.8613 3.4243", "O 2.6180 4.3202 1.7937", "O 2.1859 3.4521 4.4058", "O 2.0639 1.7294 0.8121"], "static_permittivity_in_r2SCAN_xx_yy_zz": [19.8, 18.3, 15.0], "supercells": {"small": {"atoms": 96, "nearest_image_Å": 10.6}, "main": {"atoms": 144, "nearest_image_Å": 12.4, "matrix": [[-1, 2, -1], [1, 2, 1], [2, -1, -1]], "k_point": [0.23, -0.23, -0.208]}, "large": {"atoms": 288, "nearest_image_Å": 15.9}}}, "notes_on_the_results": {"notes_with_values_in_HSE06_unless_they_name_another_method": ["S_O(+8) moves, in r²SCAN, by -0.21 eV in the large cell, so its energy isn't converged with the size.", "S_O(+8) has a charge correction of 6.5 eV, so its energy is less sure.", "S_O(+8) fits a point charge poorly, so its correction may be off by 0.3 eV, by a rough estimate.", "S_O(+6) has more of the host's atoms off their sites than at 0, so its further carriers may be held by the rearranged host as much as by the defect.", "S_O(+6) has a charge correction of 3.7 eV, so its energy is less sure.", "S_O(+6) fits a point charge poorly, so its correction may be off by 0.2 eV, by a rough estimate.", "S_O(+6) has a state in which atoms of the host have joined or left their sites, which isn't counted, whether the host or a guest holds the further holes. It would lie under the less positive charges for a Fermi level below 1.60 eV. The state that is given lies 1.44 eV above it.", "In HSE06 the host traps a hole by itself, 0.10 eV from the band's edge, so a further one that a defect holds no more than 0.05 eV deeper isn't counted."]}, "run_times": ["search of many r²SCAN relaxations, four at a time, in the small cell, 15 runs (96 atoms): 2,236 to 6,023 s each on 16 vCPUs (AMD EPYC).", "r²SCAN relaxation, in the main cell, 103 runs: 78 to 806 s each on 8 vCPUs (AMD EPYC, Intel Xeon).", "HSE06 band edges, in the primitive cell (12 atoms): 17 s on 32 vCPUs (AMD EPYC).", "r²SCAN band edges, in the primitive cell, 2 runs (12 atoms): 8 to 42 s each on 32 vCPUs (AMD EPYC).", "HSE06 relaxation, in the main cell, 47 runs: 7 to 38 s each on one H100.", "r²SCAN relaxation, in the large cell: 94 s on 32 vCPUs (AMD EPYC).", "r²SCAN relaxation, in the large cell, 11 runs: 7 to 27 s each on one H100.", "PBE0 relaxation, in the main cell, 12 runs: 7 to 21 s each on one H100.", "PBE0 band edges, in the primitive cell (12 atoms): 15 s on 32 vCPUs (AMD EPYC)."]}